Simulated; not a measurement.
{"formula": "Ti2NiPd", "space_group": "Pmm2", "property": "Bader charges", "method": {"name": "r²SCAN, with Bader's analysis of the density", "program": "our DFT code", "known_error": "In our tests on over 100 crystals, our DFT code's and VASP's mean charges of an element differed by 0.01 e in the median, and by about 0.3 e at most, in perchlorates, where our DFT code's match a calculation with all the electrons."}, "notes": ["A Bader charge is not an oxidation state: in a salt it's usually smaller, and in an alloy it also counts how the atoms share the space.", "Our own script averages the atoms' charges, and gives any maximum of the density on a bond between two like atoms of a non-metal or metalloid to those atoms.", "Electrons between the atoms, as in an electride, count as an atom's unless the density has a maximum there."], "caution": "The crystal's structure or ground state is in some doubt; see the notes after the results.", "structure": {"cell": {"a": 2.756, "b": 4.409, "c": 4.761}, "sites": [["Ti", "1a", 0, 0, 0], ["Ti", "1b", 0, 0.5, 0.4181], ["Ni", "1c", 0.5, 0, 0.5233], ["Pd", "1d", 0.5, 0.5, 0.8897]], "relaxed_in": "r²SCAN", "starting_structure": "a calculated one from the Materials Project"}, "values": {"mean_charges_e": {"Ti": 1.29, "Ni": -1.13, "Pd": -1.45}, "mean_basin_volumes_Å3": {"Ti": 10.5, "Ni": 16.9, "Pd": 19.8}}, "ground_state": {"method": "r²SCAN", "program": "our DFT code", "energy_above_hull_meV_per_atom": 69, "magnetic_order": "antiferromagnetic", "kind_of_order_is_decided_in_this_method": false}, "notes_on_the_results": {"notes": ["The remaining notes are on the crystal's structure and ground state.", "The magnetic order is undecided, since the lowest states are too close to rank with confidence. DFT often gives a metal weak moments that the real one lacks, so this one's may not be real."]}, "run_times": {"this_property": ["Our DFT code, r²SCAN single point with Bader charges (8 atoms, 1,872 k-points, spin-polarised): 71 s on 16 vCPUs (AMD EPYC)."]}}